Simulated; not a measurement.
{"formula": "LaVFe11", "space_group": "Imm2", "property": "electric field gradients and quadrupole couplings", "method": {"name": "r²SCAN", "program": "dft", "known_error": "In our tests on 74 crystals, none a known magnet or with a U, 83 quadrupole couplings lay typically 10% from the measured ones, but small ones can be far off, and in four salts with nearly degenerate d orbitals Fe's Mössbauer splittings were mostly 1.6 to 3 times too large."}, "notes": ["The gradients are for atoms at rest. Vzz is the tensor's principal value of largest size. A coupling is the size of eQVzz/h, for the isotope's tabulated quadrupole moment Q (Stone, IAEA, INDC(NDS)-0833, 2021). A site's number counts its element's sites in the structure's order.", "The gradients are those of the magnetic state, whose order, uneven filling of the orbitals or slight distortion can give a site a gradient or an asymmetry that the structure's symmetry forbids. Where it makes a site's atoms differ, the largest is given. An NQR line leaves out the hyperfine field of that order, which would split it.", "The remaining notes are on the crystal's structure and ground state.", "r²SCAN puts the magnetic metals Cr, Fe and Co too low in energy beside many of their compounds, so one that has been made can seem unstable, most of all where that element is among its competing phases.", "r²SCAN can give a metal moments that are too large, or that the real one lacks, and can choose the wrong order."], "caution": "Some of these results are doubtful; see the notes after them.", "values": {"sites": {"La": {"Vzz_1e21_V_per_m2": 9.48, "asymmetry": 0.4, "isotope": "139La", "quadrupole_coupling_size_MHz": 47.2, "highest_NQR_line_MHz": 9.95}, "V": {"Vzz_1e21_V_per_m2": -2.42, "asymmetry": 0.63, "Vzz_axis": "along b", "isotope": "51V", "quadrupole_coupling_size_MHz": 3.05, "highest_NQR_line_MHz": 0.625}, "Fe1": {"Vzz_1e21_V_per_m2": 2.74, "asymmetry": 0.92}, "Fe2": {"Vzz_1e21_V_per_m2": -5.77, "asymmetry": 0.55}, "Fe3": {"Vzz_1e21_V_per_m2": -7.58, "asymmetry": 0.03}, "Fe4": {"Vzz_1e21_V_per_m2": -6.59, "asymmetry": 0.94}, "Fe5": {"Vzz_1e21_V_per_m2": -1.71, "asymmetry": 0.14}, "Fe6": {"Vzz_1e21_V_per_m2": -4.36, "asymmetry": 0.98}}}, "structure": {"cell": {"a": 4.787, "b": 8.645, "c": 8.661}, "sites": [["La", "2a", 0, 0, 0], ["V", "2a", 0, 0, 0.3704], ["Fe", "2a", 0, 0, 0.6431], ["Fe", "2b", 0, 0.5, 0.2654], ["Fe", "2b", 0, 0.5, 0.7432], ["Fe", "4d", 0, 0.2746, 0.5071], ["Fe", "4d", 0, 0.3583, 0.0071], ["Fe", "8e", 0.2483, 0.2486, 0.7546]], "relaxed_in": "r²SCAN", "starting_structure": "a guess, made by putting other elements into another crystal's structure, and relaxing or resizing it with learned potentials"}, "ground_state": {"method": "r²SCAN", "program": "dft", "energy_above_hull_meV_per_atom": 83, "magnetic_order": "ferrimagnetic"}, "notes_on_the_results": {"notes": ["By Löwdin's projections, V's d orbitals hold 3.88 electrons, and dxy + dx²−y² − (dxz + dyz)/2 − dz² is −0.01, with z along the axis of Vzz. These counts move charge from anions to cations, so they compare only between sites with like neighbours, and to about 0.03 electron. A positive imbalance makes Vzz more positive, but uneven p orbitals, which aren't counted, often outweigh it.", "At La, Fe1, Fe2, Fe3, Fe4, Fe5 and Fe6, a coarser mesh of k-points may change the gradient by up to a quarter, or by 0.04 × 10²¹ V/m² where it is small.", "Where the asymmetry is near 1, Vzz's sign and axis say little."]}, "run_times": {"this_property": ["r²SCAN single point with electric field gradients, 2 runs (13 atoms, spin-polarised): 73 s (540 k-points) and 3.2 min (1,215 k-points) on 16 vCPUs (AMD EPYC).", "r²SCAN single point (13 atoms, 540 k-points, spin-polarised): 97 s on 16 vCPUs (AMD EPYC).", "Together these used 97 vCPU-minutes."]}}